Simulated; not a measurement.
{"material": "Ru₂Si on In₂AsP(001)", "family": "semiconductors under one contact", "design": {"semiconductor": "In2AsP", "face": "(001)", "contact": "Ru2Si"}, "name": "Ru₂Si on In₂AsP(001)", "semiconductor": "In2AsP", "semiconductor_face": "(001)", "contact": "Ru2Si", "contact_structure": "Co₂Si type", "contact_space_group": "Pnma", "spin": "none, so any magnetic order is left out", "terminating_element": null, "segregated_element": null, "method": "Periodic cells of alternating semiconductor and contact, each with two interfaces and its own orientation of the contact, which takes the strain. The learned potential PET-MAD chose each cell's endings and arrangement. Our DFT code then relaxed all but the semiconductor's middle in r²SCAN (PAW, 480 eV). A barrier joins r²SCAN's Fermi level to the bulk's HSE06 band edges through the electrostatic potential in that middle, with spin–orbit coupling in the valence edge. It and the interface energy are means of the cell's two interfaces. The interface energy is against the bulk semiconductor and the strained contact, whose strain energy is the learned potential's, at the chemical potentials given, and against the pure element for any added atoms. A relaxation has settled once its forces are under 0.12 eV/Å and the next step promises under 0.03 eV, or once they are under 0.35 eV/Å and two steps have gained under 0.03 eV.", "check_against_measurements": {"summary": "The calculated electron barriers were compared with 84 published values, for cleanly laid metals and a few silicides on 16 semiconductors, and their difference between two semiconductors under one contact was 0.42 eV off (root mean square), or 0.38 eV without two partly finished cases. Diamond, SiC, GaN and ZnO were then set aside, as their barriers had been 0.6 to 1.2 eV off in separate checks of changing the contact, and on the other eleven it was 0.30 eV off, against 0.58 eV for predicting none, with barriers that were 0.16 eV too low on average, and nearly 0.4 eV on ZnS, ZnTe and CdTe. The difference between two contacts on one III–V crystal was worse than predicting none, and so was that between two nitrides or other such compounds on Si or Ge. On Ge, counting a later comparison, six of the seven contacts that were calculated under 0.35 eV measure 0.49 to 0.60. The ordered alloys, InAs, GaSb, AlSb, AlP, BP, BAs, BeTe, CdSe, the polar faces of CdS, compound contacts on any of these but Si and Ge, hole barriers, interface energies and the effect of changing the face are unchecked.", "properties": {"electron barrier": {"bar": "missed, with an error in a change of 0.42 eV, against a bar of 0.40 and 1.50 for predicting no change, once two partly finished cases are counted", "least_change_taken_as_resolved": "0.45 eV"}}, "failed": {"a barrier's change between two contacts on one III–V crystal": "an error in a change of 0.22 eV, against a bar of 0.40 and 0.17 for predicting no change", "a barrier's change between two nitrides or other such compounds on Si or Ge": "an error in a change of 0.36 eV, against a bar of 0.40 and 0.26 for predicting no change"}}, "notes": ["arsenic's chemical potential is against its layers as r²SCAN relaxed them, which lie much further apart than in grey arsenic", "every interface is clean and at 0 K; the search lets the outer 3 to 4 Å of each crystal mix, which for a reactive metal can take up most or all of the contact, as that may be only 11 Å thick", "the search is short and can miss the lowest arrangement, and the barriers have no image lowering or band bending", "the k-mesh is shifted to leave out the zone's centre, so states at a band's very edge aren't sampled; a negative barrier means that the Fermi level lies in the band, and its size is rough", "VASP supplied the band edges' small steps from the k-mesh to the true extrema, and the spin–orbit shift", "In₂AsP is an ordered crystal, which stands for the alloy with equal parts"], "caution": "Some of these results are doubtful; see the notes after them.", "electron_barrier_eV": 0.03, "hole_barrier_eV": 0.72, "hse06_band_gap_eV": 0.75, "interface_energy_J_per_m2": 1.1, "values_are": "means over the cells", "cells_without_a_result": 0, "barrier_standard_error_eV": 0.17, "barrier_standard_error_is": "from these cells' scatter", "chemical_potentials_against_the_elements_eV": {"In": -0.25, "As": -0.5, "P": -0.5, "Ru": -0.3, "Si": -0.6}, "cells": [{"contact_face": "(101)", "contact_strains_percent": [6.1, -6.4], "area_angstrom2": 72.2, "formula": "As19In34P16Ru54Si28", "electron_barrier_eV": 0.2, "hole_barrier_eV": 0.55, "interface_energy_J_per_m2": 1.04, "k_mesh": [4, 4, 1], "largest_force_eV_per_angstrom": 0.084, "relaxation_settled": true, "thickest_mixed_layer_angstrom": 1.6, "contact_atoms": 82, "contact_atoms_over_3.6_angstrom_from_the_semiconductors": 51, "structure_from_the_learned_potential": {"lattice_angstrom": [[8.495, 0.0, 0.0], [0.0, 8.496, 0.0], [0.148, -3.37, 40.767]], "species": ["Si", "Si", "Ru", "Si", "Ru", "Ru", "Ru", "Ru", "Ru", "Si", "Ru", "Ru", "Ru", "Ru", "Ru", "As", "Si", "Ru", "Si", "Ru", "Ru", "Si", "Si", "Ru", "Ru", "As", "As", "In", "In", "In", "In", "P", "P", "P", "P", "In", "In", "In", "In", "As", "As", "As", "As", "In", "In", "In", "In", "P", "P", "P", "P", "In", "In", "In", "In", "As", "As", "As", "As", "In", "In", "In", "In", "P", "P", "P", "P", "In", "In", "In", "In", "As", "As", "As", "As", "In", "In", "In", "In", "P", "P", "P", "P", "In", "In", "In", "In", "As", "As", "As", "As", "In", "In", "Ru", "Ru", "Si", "Si", "Ru", "Ru", "Ru", "Ru", "Si", "Si", "Si", "Si", "Ru", "Ru", "Ru", "Ru", "Si", "Si", "Ru", "Ru", "Ru", "Ru", "Ru", "Ru", "Ru", "Ru", "Si", "Si", "Ru", "Ru", "Ru", "Ru", "Si", "Si", "Si", "Si", "Ru", "Ru", "Ru", "Ru", "Si", "Si", "Ru", "Ru", "Ru", "Ru", "Ru", "Ru", "Ru", "Ru", "Si", "Si", "Ru", "Ru", "Ru", "Ru", "Si", "Si"], "cartesian_positions_angstrom": [[1.927, 7.053, -15.948], [6.23, 6.884, -15.969], [6.291, 0.761, -15.758], [2.011, 3.945, -15.548], [8.215, 5.237, -15.565], [4.218, 5.254, -15.562], [1.973, 0.851, -15.508], [8.308, 2.528, -15.352], [4.169, 2.495, -15.335], [6.215, 3.912, -15.14], [4.071, 7.908, -14.814], [8.429, 7.833, -14.674], [1.928, 5.611, -13.894], [6.172, 6.061, -13.643], [1.981, 2.762, -13.51], [6.074, 8.451, -13.508], [0.105, 1.436, -13.266], [6.178, 2.317, -13.311], [3.88, 1.41, -13.226], [8.216, 4.121, -13.094], [4.176, 4.191, -13.066], [3.872, 6.539, -12.919], [8.497, 6.384, -12.829], [2.119, 8.326, -12.768], [7.696, 8.291, -11.895], [1.962, 4.392, -11.724], [6.205, 4.296, -11.715], [2.07, 1.603, -10.682], [2.066, 6.916, -10.428], [6.328, 1.68, -10.448], [6.294, 6.752, -10.23], [4.169, 2.068, -9.104], [0.029, 2.109, -9.086], [4.149, 6.407, -8.935], [0.015, 6.414, -8.92], [0.004, 0.064, -7.516], [8.513, 4.216, -7.574], [4.236, 0.046, -7.511], [4.235, 4.198, -7.59], [6.371, 8.496, -6.001], [6.371, 4.248, -6.001], [2.124, 8.496, -6.001], [2.124, 4.248, -6.001], [6.371, 6.372, -4.453], [6.371, 2.124, -4.453], [2.124, 6.372, -4.453], [2.124, 2.124, -4.453], [8.495, 6.372, -3.0], [8.495, 2.124, -3.0], [4.247, 6.372, -3.0], [4.247, 2.124, -3.0], [0.0, 0.0, -1.547], [8.495, 4.248, -1.547], [4.247, 0.0, -1.547], [4.247, 4.248, -1.547], [6.371, 8.496, 0.0], [6.371, 4.248, 0.0], [2.124, 8.496, 0.0], [2.124, 4.248, 0.0], [6.371, 6.372, 1.548], [6.371, 2.124, 1.548], [2.124, 6.372, 1.548], [2.124, 2.124, 1.548], [8.495, 6.372, 3.001], [8.495, 2.124, 3.001], [4.247, 6.372, 3.001], [4.247, 2.124, 3.001], [0.0, 0.0, 4.454], [8.495, 4.248, 4.454], [4.247, 0.0, 4.454], [4.247, 4.248, 4.454], [6.371, 8.496, 6.001], [6.371, 4.248, 6.001], [2.124, 8.496, 6.001], [2.124, 4.248, 6.001], [6.367, 6.385, 7.548], [6.366, 2.114, 7.57], [2.12, 6.35, 7.518], [2.119, 2.148, 7.55], [0.003, 6.359, 8.98], [4.237, 6.362, 8.981], [8.489, 2.134, 9.038], [4.245, 2.137, 9.038], [0.667, 8.474, 10.299], [3.567, 8.477, 10.301], [0.005, 4.278, 10.491], [4.236, 4.281, 10.491], [6.367, 4.294, 12.059], [2.12, 4.308, 12.071], [8.476, 8.03, 12.881], [4.256, 8.03, 12.883], [2.12, 1.956, 13.221], [6.368, 1.965, 13.237], [6.368, 7.632, 14.274], [2.12, 7.631, 14.298], [-0.002, 6.094, 14.462], [4.241, 6.093, 14.461], [6.365, 4.815, 14.551], [2.118, 4.816, 14.559], [0.001, 1.132, 14.733], [4.239, 1.132, 14.735], [8.493, 3.437, 14.785], [4.238, 3.438, 14.784], [6.367, 0.525, 16.12], [2.119, 0.517, 16.144], [6.363, 2.813, 16.249], [2.117, 2.805, 16.249], [8.486, 7.46, 16.397], [4.251, 7.459, 16.397], [2.119, 6.123, 16.593], [6.368, 6.122, 16.586], [8.491, 4.724, 16.701], [4.242, 4.726, 16.699], [8.48, 1.54, 17.37], [4.246, 1.534, 17.372], [2.124, 7.946, 18.222], [6.371, 7.974, 18.212], [2.12, 4.836, 18.647], [6.368, 4.825, 18.624], [4.234, 3.484, 18.742], [8.499, 3.486, 18.751], [4.242, 6.493, 18.944], [-0.001, 6.495, 18.944], [2.116, 2.109, 18.98], [6.362, 2.124, 18.991], [4.245, 0.299, 19.39], [8.493, 0.305, 19.389], [2.122, 6.381, 20.469], [6.365, 6.464, 20.344], [4.236, 4.651, 20.773], [8.497, 4.659, 20.783], [2.118, 0.247, 20.825], [6.364, 0.276, 20.84], [2.117, 3.305, 21.018], [6.365, 3.312, 21.038], [4.227, 1.94, 21.118], [8.503, 1.949, 21.121], [4.265, 7.261, 21.598], [8.469, 7.272, 21.583], [2.126, 5.152, 22.575], [6.364, 5.325, 22.384], [2.115, 2.066, 23.113], [6.368, 1.986, 23.02], [4.217, 0.665, 23.154], [8.526, 0.667, 23.146], [4.321, 3.727, 23.324], [-0.093, 3.75, 23.365], [2.122, 7.773, 23.336], [6.377, 7.865, 23.384], [4.216, 6.044, 23.651], [8.56, 6.066, 23.638]]}, "structure_relaxed_in_r2scan": {"lattice_angstrom": [[8.495, 0.0, 0.0], [0.0, 8.496, 0.0], [0.164, -3.192, 40.842]], "species": ["Si", "Si", "Ru", "Si", "Ru", "Ru", "Ru", "Ru", "Ru", "Si", "Ru", "Ru", "Ru", "Ru", "Ru", "As", "Si", "Ru", "Si", "Ru", "Ru", "Si", "Si", "Ru", "Ru", "As", "As", "In", "In", "In", "In", "P", "P", "P", "P", "In", "In", "In", "In", "As", "As", "As", "As", "In", "In", "In", "In", "P", "P", "P", "P", "In", "In", "In", "In", "As", "As", "As", "As", "In", "In", "In", "In", "P", "P", "P", "P", "In", "In", "In", "In", "As", "As", "As", "As", "In", "In", "In", "In", "P", "P", "P", "P", "In", "In", "In", "In", "As", "As", "As", "As", "In", "In", "Ru", "Ru", "Si", "Si", "Ru", "Ru", "Ru", "Ru", "Si", "Si", "Si", "Si", "Ru", "Ru", "Ru", "Ru", "Si", "Si", "Ru", "Ru", "Ru", "Ru", "Ru", "Ru", "Ru", "Ru", "Si", "Si", "Ru", "Ru", "Ru", "Ru", "Si", "Si", "Si", "Si", "Ru", "Ru", "Ru", "Ru", "Si", "Si", "Ru", "Ru", "Ru", "Ru", "Ru", "Ru", "Ru", "Ru", "Si", "Si", "Ru", "Ru", "Ru", "Ru", "Si", "Si"], "cartesian_positions_angstrom": [[1.874, 7.018, -16.057], [6.227, 6.868, -16.05], [6.208, 0.748, -15.773], [1.948, 3.855, -15.629], [8.172, 5.213, -15.589], [4.253, 5.237, -15.559], [1.968, 0.813, -15.529], [8.285, 2.435, -15.437], [4.126, 2.466, -15.395], [6.21, 3.834, -15.212], [4.009, 7.903, -14.883], [8.387, 7.89, -14.821], [1.954, 5.57, -14.011], [6.156, 6.068, -13.674], [1.957, 2.733, -13.543], [5.981, 8.437, -13.542], [0.057, 1.455, -13.276], [6.145, 2.301, -13.314], [3.853, 1.415, -13.238], [8.219, 4.144, -13.148], [4.156, 4.222, -13.07], [3.83, 6.572, -12.937], [8.531, 6.421, -12.942], [2.108, 8.312, -12.762], [7.633, 8.268, -11.99], [1.945, 4.426, -11.805], [6.221, 4.335, -11.78], [2.072, 1.595, -10.687], [2.041, 6.89, -10.418], [6.37, 1.635, -10.465], [6.32, 6.709, -10.258], [4.192, 2.074, -9.133], [0.046, 2.122, -9.078], [4.156, 6.398, -8.965], [0.009, 6.407, -8.895], [0.005, 0.07, -7.522], [8.513, 4.215, -7.56], [4.239, 0.042, -7.537], [4.237, 4.199, -7.6], [6.371, 8.496, -6.001], [6.371, 4.248, -6.001], [2.124, 8.496, -6.001], [2.124, 4.248, -6.001], [6.371, 6.372, -4.453], [6.371, 2.124, -4.453], [2.124, 6.372, -4.453], [2.124, 2.124, -4.453], [8.495, 6.372, -3.0], [8.495, 2.124, -3.0], [4.247, 6.372, -3.0], [4.247, 2.124, -3.0], [0.0, 0.0, -1.547], [8.495, 4.248, -1.547], [4.247, 0.0, -1.547], [4.247, 4.248, -1.547], [6.371, 8.496, 0.0], [6.371, 4.248, 0.0], [2.124, 8.496, 0.0], [2.124, 4.248, 0.0], [6.371, 6.372, 1.548], [6.371, 2.124, 1.548], [2.124, 6.372, 1.548], [2.124, 2.124, 1.548], [8.495, 6.372, 3.001], [8.495, 2.124, 3.001], [4.247, 6.372, 3.001], [4.247, 2.124, 3.001], [0.0, 0.0, 4.454], [8.495, 4.248, 4.454], [4.247, 0.0, 4.454], [4.247, 4.248, 4.454], [6.371, 8.496, 6.001], [6.371, 4.248, 6.001], [2.124, 8.496, 6.001], [2.124, 4.248, 6.001], [6.37, 6.38, 7.553], [6.37, 2.113, 7.58], [2.123, 6.341, 7.53], [2.123, 2.148, 7.564], [0.002, 6.339, 8.99], [4.244, 6.339, 8.99], [8.49, 2.128, 9.051], [4.251, 2.128, 9.052], [0.695, 8.45, 10.282], [3.55, 8.45, 10.282], [0.008, 4.26, 10.51], [4.238, 4.261, 10.511], [6.37, 4.223, 12.079], [2.122, 4.244, 12.09], [8.474, 8.028, 12.865], [4.263, 8.029, 12.866], [2.122, 1.879, 13.187], [6.369, 1.875, 13.191], [6.368, 7.602, 14.328], [2.122, 7.59, 14.351], [0.002, 6.115, 14.468], [4.243, 6.115, 14.47], [6.37, 4.799, 14.55], [2.123, 4.792, 14.559], [0.005, 1.108, 14.746], [4.239, 1.109, 14.747], [8.493, 3.413, 14.805], [4.246, 3.413, 14.805], [6.369, 0.48, 16.155], [2.123, 0.467, 16.176], [6.368, 2.759, 16.219], [2.121, 2.746, 16.222], [8.49, 7.457, 16.427], [4.247, 7.457, 16.43], [2.12, 6.076, 16.611], [6.369, 6.073, 16.609], [8.49, 4.69, 16.734], [4.248, 4.69, 16.735], [8.486, 1.55, 17.412], [4.25, 1.552, 17.414], [2.122, 7.914, 18.27], [6.369, 7.935, 18.249], [2.122, 4.873, 18.721], [6.37, 4.863, 18.716], [4.24, 3.538, 18.821], [8.497, 3.536, 18.818], [4.251, 6.521, 18.977], [-0.008, 6.525, 18.976], [2.12, 2.142, 18.934], [6.369, 2.143, 18.943], [4.244, 0.328, 19.434], [8.492, 0.329, 19.434], [2.124, 6.456, 20.484], [6.366, 6.501, 20.422], [4.238, 4.735, 20.842], [8.503, 4.739, 20.835], [2.124, 0.324, 20.844], [6.363, 0.349, 20.846], [2.121, 3.354, 20.991], [6.372, 3.365, 20.985], [4.227, 2.004, 21.129], [8.511, 2.004, 21.125], [4.26, 7.362, 21.63], [8.474, 7.36, 21.621], [2.126, 5.22, 22.595], [6.364, 5.309, 22.484], [2.123, 2.147, 23.128], [6.366, 2.114, 23.02], [4.234, 0.786, 23.223], [8.504, 0.776, 23.202], [4.291, 3.806, 23.364], [-0.052, 3.801, 23.351], [2.12, 7.851, 23.334], [6.366, 7.957, 23.38], [4.211, 6.149, 23.703], [8.541, 6.126, 23.69]]}}, {"contact_face": "(010)", "contact_strains_percent": [-0.9, -6.4], "area_angstrom2": 108.3, "formula": "As30In48P24Ru95Si48", "electron_barrier_eV": -0.14, "hole_barrier_eV": 0.89, "interface_energy_J_per_m2": 1.15, "rough_electron_barriers_at_the_semiconductors_upper_and_lower_faces_from_the_field_in_its_middle_eV": [-0.38, 0.09], "k_mesh": [4, 2, 1], "largest_force_eV_per_angstrom": 0.077, "relaxation_settled": true, "thickest_mixed_layer_angstrom": 0.4, "contact_atoms": 143, "contact_atoms_over_3.6_angstrom_from_the_semiconductors": 105, "structure_from_the_learned_potential": {"lattice_angstrom": [[0.0, 8.496, 0.0], [-12.742, 0.0, 0.0], [-6.054, -0.09, 42.161]], "species": ["Ru", "Si", "Si", "Ru", "Ru", "Si", "Ru", "Ru", "Ru", "Ru", "Si", "Si", "Ru", "Ru", "Ru", "Ru", "Si", "Ru", "Si", "Si", "Ru", "Si", "Si", "Si", "Ru", "Si", "Ru", "Ru", "Ru", "Ru", "Ru", "Ru", "As", "Ru", "Ru", "Ru", "As", "As", "As", "As", "In", "In", "In", "In", "In", "In", "P", "P", "P", "P", "P", "P", "In", "In", "In", "In", "In", "In", "As", "As", "As", "As", "As", "As", "In", "In", "In", "In", "In", "In", "P", "P", "P", "P", "P", "P", "In", "In", "In", "In", "In", "In", "As", "As", "As", "As", "As", "As", "In", "In", "In", "In", "In", "In", "P", "P", "P", "P", "P", "P", "In", "In", "In", "In", "In", "In", "As", "As", "As", "As", "As", "As", "In", "In", "In", "In", "In", "In", "P", "P", "P", "P", "P", "P", "In", "In", "In", "In", "In", "In", "As", "As", "As", "As", "As", "As", "As", "Ru", "Ru", "Ru", "Ru", "Ru", "Ru", "Ru", "Ru", "Si", "Ru", "Ru", "Ru", "Si", "Si", "Si", "Si", "Si", "Ru", "Ru", "Si", "Si", "Si", "Ru", "Ru", "Ru", "Ru", "Si", "Ru", "Si", "Ru", "Ru", "Si", "Ru", "Ru", "Ru", "Ru", "Ru", "Ru", "Ru", "Si", "Si", "Si", "Si", "Si", "Si", "Ru", "Ru", "Ru", "Ru", "Ru", "Ru", "Ru", "Ru", "Ru", "Si", "Si", "Si", "Ru", "Ru", "Ru", "Si", "Si", "Si", "Ru", "Ru", "Ru", "Ru", "Ru", "Ru", "Ru", "Ru", "Ru", "Ru", "Ru", "Ru", "Si", "Si", "Si", "Si", "Si", "Si", "Ru", "Ru", "Ru", "Ru", "Ru", "Ru", "Ru", "Ru", "Ru", "Si", "Si", "Si", "Ru", "Ru", "Ru", "Si", "Si", "Si", "Ru", "Ru", "Ru", "Ru", "Ru", "Ru", "Ru", "Ru", "Ru"], "cartesian_positions_angstrom": [[-4.93, 7.47, -15.506], [-10.849, 6.46, -15.409], [-6.928, 6.109, -15.465], [-8.476, 1.952, -15.447], [-0.714, 1.898, -15.443], [-6.531, 0.683, -15.381], [-2.439, 6.677, -15.396], [-0.236, 4.885, -15.365], [-8.825, 7.626, -15.342], [-4.495, 1.942, -15.369], [-11.21, 3.334, -15.408], [-2.297, 3.664, -15.337], [-10.915, 1.012, -15.425], [-0.015, 7.718, -15.35], [-6.634, 3.779, -15.404], [-9.215, 4.682, -15.282], [-2.647, 0.473, -15.267], [-4.303, 4.824, -15.244], [-8.699, 0.611, -13.457], [-8.11, 3.55, -13.46], [-6.763, 7.601, -13.412], [-0.133, 6.239, -13.387], [-4.483, 3.282, -13.373], [-12.575, 1.063, -13.354], [-6.508, 1.874, -13.3], [-4.28, 6.403, -13.337], [-2.285, 5.056, -13.281], [-2.452, 2.192, -13.28], [-10.199, 2.547, -13.308], [-1.644, 7.958, -13.104], [-10.82, 5.264, -13.136], [-4.337, 0.254, -13.132], [-8.52, 6.009, -13.14], [-0.05, 3.388, -13.092], [-10.829, 8.103, -13.06], [-6.148, 4.778, -12.787], [-1.717, 3.624, -11.454], [-6.005, 0.297, -11.429], [-2.787, 0.618, -11.399], [-11.203, 3.73, -11.341], [-10.264, 1.182, -10.815], [-2.047, 6.426, -10.759], [-6.433, 2.977, -10.676], [-10.69, 6.603, -10.655], [-6.354, 6.146, -10.48], [-2.124, 2.131, -9.304], [-8.44, 2.104, -9.146], [-8.547, 6.376, -9.11], [-4.15, 6.461, -9.11], [-0.021, 6.309, -9.093], [-12.439, 1.954, -8.883], [-4.544, 2.301, -8.804], [-8.461, 8.494, -7.608], [-8.542, 4.24, -7.626], [-4.291, 8.502, -7.551], [-4.256, 4.464, -7.486], [0.013, -0.165, -7.504], [0.052, 4.22, -7.573], [-10.618, 8.496, -6.001], [-10.618, 4.248, -6.001], [-6.371, 8.496, -6.001], [-6.371, 4.248, -6.001], [-2.124, 8.496, -6.001], [-2.124, 4.248, -6.001], [-10.618, 6.372, -4.453], [-10.618, 2.124, -4.453], [-6.371, 6.372, -4.453], [-6.371, 2.124, -4.453], [-2.124, 6.372, -4.453], [-2.124, 2.124, -4.453], [-8.495, 6.372, -3.0], [-8.495, 2.124, -3.0], [-4.247, 6.372, -3.0], [-4.247, 2.124, -3.0], [0.0, 6.372, -3.0], [0.0, 2.124, -3.0], [-8.495, 8.496, -1.547], [-8.495, 4.248, -1.547], [-4.247, 8.496, -1.547], [-4.247, 4.248, -1.547], [0.0, 0.0, -1.547], [0.0, 4.248, -1.547], [-10.618, 8.496, 0.0], [-10.618, 4.248, 0.0], [-6.371, 8.496, 0.0], [-6.371, 4.248, 0.0], [-2.124, 8.496, 0.0], [-2.124, 4.248, 0.0], [-10.618, 6.372, 1.548], [-10.618, 2.124, 1.548], [-6.371, 6.372, 1.548], [-6.371, 2.124, 1.548], [-2.124, 6.372, 1.548], [-2.124, 2.124, 1.548], [-8.495, 6.372, 3.001], [-8.495, 2.124, 3.001], [-4.247, 6.372, 3.001], [-4.247, 2.124, 3.001], [0.0, 6.372, 3.001], [0.0, 2.124, 3.001], [-8.495, 8.496, 4.454], [-8.495, 4.248, 4.454], [-4.247, 8.496, 4.454], [-4.247, 4.248, 4.454], [0.0, 0.0, 4.454], [0.0, 4.248, 4.454], [-10.618, 8.496, 6.001], [-10.618, 4.248, 6.001], [-6.371, 8.496, 6.001], [-6.371, 4.248, 6.001], [-2.124, 8.496, 6.001], [-2.124, 4.248, 6.001], [-10.623, 6.367, 7.552], [-10.644, 2.13, 7.508], [-6.319, 6.372, 7.548], [-6.399, 2.123, 7.503], [-2.13, 6.367, 7.576], [-2.133, 2.13, 7.496], [-4.258, 2.07, 8.907], [-8.523, 2.098, 8.936], [-0.03, 2.236, 8.948], [-8.465, 6.346, 8.969], [-12.741, 6.348, 9.101], [-4.225, 6.359, 9.133], [-0.027, 0.104, 10.33], [-8.559, 8.48, 10.415], [-8.532, 4.197, 10.435], [-4.288, 4.111, 10.46], [-4.281, 0.068, 10.494], [-0.03, 4.244, 10.617], [-6.431, 3.933, 12.029], [-10.741, 0.364, 12.023], [-2.004, 0.292, 12.133], [-6.512, 0.292, 12.15], [-2.145, 3.643, 12.17], [-10.708, 3.462, 12.201], [-9.88, 6.232, 12.307], [-4.219, 0.517, 13.202], [-0.078, 3.793, 13.675], [-6.693, 2.093, 13.751], [-1.988, 1.934, 13.916], [-11.12, 7.458, 14.023], [-10.62, 1.835, 13.992], [-8.415, 6.608, 14.14], [-6.03, 4.899, 14.234], [-0.367, 6.024, 14.192], [-2.04, 7.653, 14.223], [-10.316, 4.712, 14.188], [-2.789, 4.575, 14.254], [-4.192, 6.575, 14.234], [-4.501, 2.824, 14.26], [-8.197, 3.803, 14.266], [-12.716, 0.76, 14.286], [-8.651, 0.477, 14.339], [-6.21, 7.825, 14.325], [-8.494, 2.184, 16.088], [-5.853, 0.904, 16.158], [-1.508, 3.804, 16.165], [-10.046, 6.547, 16.151], [-12.568, 2.194, 16.156], [-6.061, 3.194, 16.274], [-0.041, 7.864, 16.28], [-12.053, 5.188, 16.201], [-2.006, 0.589, 16.227], [-10.379, 0.354, 16.29], [-10.51, 3.339, 16.232], [-4.035, 7.898, 16.252], [-1.888, 6.075, 16.366], [-6.251, 6.289, 16.29], [-8.243, 5.014, 16.297], [-3.439, 2.465, 16.317], [-4.297, 5.095, 16.415], [-7.862, 8.021, 16.458], [-8.519, 6.559, 18.532], [-4.28, 0.943, 18.41], [-12.759, 3.755, 18.368], [-3.961, 6.442, 18.343], [-12.483, 0.729, 18.285], [-8.278, 3.526, 18.308], [-4.691, 3.225, 18.374], [-0.43, 6.04, 18.37], [-8.959, 0.36, 18.472], [-6.023, 7.546, 18.42], [-1.758, 1.9, 18.416], [-10.279, 4.72, 18.336], [-6.362, 4.886, 18.391], [-2.052, 7.792, 18.381], [-10.55, 2.074, 18.318], [-2.634, 4.38, 18.4], [-11.125, 7.215, 18.35], [-6.92, 1.566, 18.318], [-6.34, 6.228, 20.479], [-2.046, 0.588, 20.502], [-10.524, 3.425, 20.431], [-7.695, 8.19, 20.508], [-3.455, 2.516, 20.473], [-11.985, 5.297, 20.469], [-5.681, 0.9, 20.475], [-1.42, 3.725, 20.508], [-9.956, 6.518, 20.523], [-3.995, 7.734, 20.48], [-12.469, 2.08, 20.453], [-8.272, 4.825, 20.507], [-4.311, 5.067, 20.46], [-0.052, 7.886, 20.436], [-8.551, 2.205, 20.45], [-1.858, 6.022, 20.429], [-10.356, 0.338, 20.473], [-6.098, 3.184, 20.452], [-8.485, 6.581, 22.575], [-4.236, 0.915, 22.576], [-12.731, 3.73, 22.621], [-4.031, 6.349, 22.569], [-12.493, 0.694, 22.534], [-8.266, 3.518, 22.612], [-4.658, 3.218, 22.519], [-0.429, 6.008, 22.541], [-8.897, 0.387, 22.54], [-6.031, 7.544, 22.594], [-1.77, 1.866, 22.58], [-10.27, 4.695, 22.583], [-6.336, 4.902, 22.577], [-2.079, 7.694, 22.573], [-10.563, 2.084, 22.549], [-2.619, 4.424, 22.572], [-11.155, 7.217, 22.556], [-6.869, 1.594, 22.56], [-6.311, 6.238, 24.74], [-2.088, 0.504, 24.714], [-10.589, 3.356, 24.76], [-7.692, 8.215, 24.695], [-3.457, 2.5, 24.633], [-11.897, 5.343, 24.666], [-5.648, 0.905, 24.647], [-1.416, 3.701, 24.716], [-9.882, 6.576, 24.603], [-4.028, 7.682, 24.672], [-12.504, 1.99, 24.672], [-8.264, 4.885, 24.724], [-4.3, 5.025, 24.684], [-0.059, 7.856, 24.652], [-8.56, 2.231, 24.685], [-1.816, 5.982, 24.643], [-10.311, 0.364, 24.546], [-6.071, 3.194, 24.586]]}, "structure_relaxed_in_r2scan": {"lattice_angstrom": [[0.0, 8.496, 0.0], [-12.742, 0.0, 0.0], [-6.016, 0.004, 42.233]], "species": ["Ru", "Si", "Si", "Ru", "Ru", "Si", "Ru", "Ru", "Ru", "Ru", "Si", "Si", "Ru", "Ru", "Ru", "Ru", "Si", "Ru", "Si", "Si", "Ru", "Si", "Si", "Si", "Ru", "Si", "Ru", "Ru", "Ru", "Ru", "Ru", "Ru", "As", "Ru", "Ru", "Ru", "As", "As", "As", "As", "In", "In", "In", "In", "In", "In", "P", "P", "P", "P", "P", "P", "In", "In", "In", "In", "In", "In", "As", "As", "As", "As", "As", "As", "In", "In", "In", "In", "In", "In", "P", "P", "P", "P", "P", "P", "In", "In", "In", "In", "In", "In", "As", "As", "As", "As", "As", "As", "In", "In", "In", "In", "In", "In", "P", "P", "P", "P", "P", "P", "In", "In", "In", "In", "In", "In", "As", "As", "As", "As", "As", "As", "In", "In", "In", "In", "In", "In", "P", "P", "P", "P", "P", "P", "In", "In", "In", "In", "In", "In", "As", "As", "As", "As", "As", "As", "As", "Ru", "Ru", "Ru", "Ru", "Ru", "Ru", "Ru", "Ru", "Si", "Ru", "Ru", "Ru", "Si", "Si", "Si", "Si", "Si", "Ru", "Ru", "Si", "Si", "Si", "Ru", "Ru", "Ru", "Ru", "Si", "Ru", "Si", "Ru", "Ru", "Si", "Ru", "Ru", "Ru", "Ru", "Ru", "Ru", "Ru", "Si", "Si", "Si", "Si", "Si", "Si", "Ru", "Ru", "Ru", "Ru", "Ru", "Ru", "Ru", "Ru", "Ru", "Si", "Si", "Si", "Ru", "Ru", "Ru", "Si", "Si", "Si", "Ru", "Ru", "Ru", "Ru", "Ru", "Ru", "Ru", "Ru", "Ru", "Ru", "Ru", "Ru", "Si", "Si", "Si", "Si", "Si", "Si", "Ru", "Ru", "Ru", "Ru", "Ru", "Ru", "Ru", "Ru", "Ru", "Si", "Si", "Si", "Ru", "Ru", "Ru", "Si", "Si", "Si", "Ru", "Ru", "Ru", "Ru", "Ru", "Ru", "Ru", "Ru", "Ru"], "cartesian_positions_angstrom": [[-4.899, 7.531, -15.519], [-10.883, 6.48, -15.508], [-6.902, 6.121, -15.527], [-8.542, 2.012, -15.553], [-0.667, 1.966, -15.457], [-6.595, 0.725, -15.455], [-2.47, 6.68, -15.412], [-0.189, 4.862, -15.368], [-8.822, 7.636, -15.419], [-4.501, 1.926, -15.401], [-11.158, 3.313, -15.432], [-2.321, 3.691, -15.38], [-10.932, 1.006, -15.408], [-0.082, 7.728, -15.406], [-6.642, 3.787, -15.375], [-9.203, 4.762, -15.244], [-2.616, 0.495, -15.309], [-4.346, 4.832, -15.325], [-8.728, 0.571, -13.542], [-8.094, 3.695, -13.448], [-6.771, 7.598, -13.504], [-0.173, 6.205, -13.42], [-4.507, 3.228, -13.441], [-12.621, 1.028, -13.373], [-6.652, 1.886, -13.316], [-4.282, 6.467, -13.38], [-2.369, 5.05, -13.298], [-2.432, 2.164, -13.348], [-10.124, 2.533, -13.265], [-1.698, 7.907, -13.141], [-10.829, 5.291, -13.144], [-4.386, 0.297, -13.14], [-8.556, 6.102, -13.139], [-0.031, 3.354, -13.135], [-10.855, 8.09, -13.101], [-6.064, 4.773, -12.762], [-1.715, 3.613, -11.495], [-6.088, 0.269, -11.458], [-2.782, 0.622, -11.425], [-11.189, 3.744, -11.361], [-10.318, 1.163, -10.801], [-2.062, 6.411, -10.768], [-6.386, 2.974, -10.679], [-10.697, 6.597, -10.678], [-6.377, 6.141, -10.465], [-2.109, 2.116, -9.349], [-8.437, 2.102, -9.16], [-8.571, 6.369, -9.096], [-4.158, 6.48, -9.113], [-0.029, 6.292, -9.111], [-12.42, 1.927, -8.906], [-4.526, 2.315, -8.814], [-8.456, 8.5, -7.616], [-8.549, 4.22, -7.631], [-4.294, 8.526, -7.564], [-4.251, 4.472, -7.497], [0.01, -0.18, -7.515], [0.059, 4.19, -7.597], [-10.618, 8.496, -6.001], [-10.618, 4.248, -6.001], [-6.371, 8.496, -6.001], [-6.371, 4.248, -6.001], [-2.124, 8.496, -6.001], [-2.124, 4.248, -6.001], [-10.618, 6.372, -4.453], [-10.618, 2.124, -4.453], [-6.371, 6.372, -4.453], [-6.371, 2.124, -4.453], [-2.124, 6.372, -4.453], [-2.124, 2.124, -4.453], [-8.495, 6.372, -3.0], [-8.495, 2.124, -3.0], [-4.247, 6.372, -3.0], [-4.247, 2.124, -3.0], [0.0, 6.372, -3.0], [0.0, 2.124, -3.0], [-8.495, 8.496, -1.547], [-8.495, 4.248, -1.547], [-4.247, 8.496, -1.547], [-4.247, 4.248, -1.547], [0.0, 0.0, -1.547], [0.0, 4.248, -1.547], [-10.618, 8.496, 0.0], [-10.618, 4.248, 0.0], [-6.371, 8.496, 0.0], [-6.371, 4.248, 0.0], [-2.124, 8.496, 0.0], [-2.124, 4.248, 0.0], [-10.618, 6.372, 1.548], [-10.618, 2.124, 1.548], [-6.371, 6.372, 1.548], [-6.371, 2.124, 1.548], [-2.124, 6.372, 1.548], [-2.124, 2.124, 1.548], [-8.495, 6.372, 3.001], [-8.495, 2.124, 3.001], [-4.247, 6.372, 3.001], [-4.247, 2.124, 3.001], [0.0, 6.372, 3.001], [0.0, 2.124, 3.001], [-8.495, 8.496, 4.454], [-8.495, 4.248, 4.454], [-4.247, 8.496, 4.454], [-4.247, 4.248, 4.454], [0.0, 0.0, 4.454], [0.0, 4.248, 4.454], [-10.618, 8.496, 6.001], [-10.618, 4.248, 6.001], [-6.371, 8.496, 6.001], [-6.371, 4.248, 6.001], [-2.124, 8.496, 6.001], [-2.124, 4.248, 6.001], [-10.626, 6.369, 7.556], [-10.631, 2.128, 7.529], [-6.313, 6.37, 7.565], [-6.425, 2.12, 7.528], [-2.132, 6.363, 7.595], [-2.142, 2.131, 7.514], [-4.276, 2.079, 8.921], [-8.536, 2.098, 9.001], [-0.027, 2.24, 8.956], [-8.472, 6.361, 8.959], [-12.736, 6.355, 9.107], [-4.224, 6.338, 9.15], [-0.042, 0.111, 10.344], [-8.561, 8.454, 10.461], [-8.58, 4.244, 10.443], [-4.342, 4.097, 10.508], [-4.299, 0.06, 10.496], [-0.041, 4.246, 10.63], [-6.501, 3.982, 12.041], [-10.776, 0.284, 12.052], [-1.997, 0.292, 12.136], [-6.51, 0.269, 12.171], [-2.16, 3.666, 12.164], [-10.717, 3.44, 12.231], [-9.782, 6.236, 12.383], [-4.202, 0.526, 13.158], [-0.055, 3.772, 13.654], [-6.653, 2.112, 13.737], [-1.99, 1.935, 13.904], [-11.203, 7.381, 14.057], [-10.606, 1.753, 13.983], [-8.446, 6.625, 14.279], [-5.99, 4.918, 14.263], [-0.432, 5.943, 14.222], [-1.988, 7.661, 14.25], [-10.283, 4.656, 14.24], [-2.76, 4.6, 14.274], [-4.177, 6.595, 14.226], [-4.46, 2.812, 14.226], [-8.136, 3.811, 14.326], [-12.72, 0.779, 14.332], [-8.586, 0.495, 14.369], [-6.19, 7.861, 14.388], [-8.432, 2.174, 16.12], [-5.835, 0.916, 16.2], [-1.506, 3.822, 16.216], [-10.049, 6.522, 16.22], [-12.597, 2.19, 16.198], [-6.024, 3.217, 16.25], [0.01, 7.847, 16.362], [-12.046, 5.12, 16.203], [-1.979, 0.554, 16.307], [-10.349, 0.345, 16.288], [-10.481, 3.284, 16.292], [-4.032, 7.882, 16.272], [-1.848, 6.082, 16.383], [-6.222, 6.263, 16.339], [-8.241, 4.986, 16.356], [-3.409, 2.426, 16.288], [-4.239, 5.084, 16.437], [-7.846, 8.033, 16.515], [-8.488, 6.562, 18.57], [-4.247, 0.942, 18.436], [-12.742, 3.754, 18.419], [-4.015, 6.469, 18.353], [-12.541, 0.772, 18.319], [-8.325, 3.558, 18.36], [-4.633, 3.238, 18.367], [-0.353, 6.065, 18.372], [-8.892, 0.395, 18.534], [-6.055, 7.589, 18.453], [-1.803, 1.939, 18.478], [-10.316, 4.765, 18.351], [-6.332, 4.861, 18.414], [-2.034, 7.768, 18.418], [-10.53, 2.035, 18.341], [-2.595, 4.468, 18.446], [-11.058, 7.344, 18.443], [-6.865, 1.674, 18.355], [-6.285, 6.23, 20.482], [-2.035, 0.578, 20.526], [-10.506, 3.43, 20.429], [-7.676, 8.191, 20.554], [-3.447, 2.533, 20.49], [-11.943, 5.339, 20.487], [-5.652, 0.922, 20.469], [-1.39, 3.729, 20.527], [-9.905, 6.56, 20.557], [-3.984, 7.702, 20.496], [-12.444, 2.052, 20.478], [-8.245, 4.842, 20.542], [-4.253, 5.072, 20.512], [-0.01, 7.912, 20.505], [-8.505, 2.23, 20.503], [-1.814, 6.041, 20.478], [-10.331, 0.379, 20.555], [-6.077, 3.217, 20.509], [-8.491, 6.588, 22.58], [-4.252, 0.916, 22.512], [-12.729, 3.74, 22.562], [-4.046, 6.398, 22.661], [-12.513, 0.749, 22.648], [-8.271, 3.56, 22.708], [-4.66, 3.248, 22.538], [-0.431, 6.033, 22.572], [-8.906, 0.41, 22.572], [-6.054, 7.575, 22.616], [-1.799, 1.911, 22.574], [-10.289, 4.738, 22.586], [-6.318, 4.947, 22.612], [-2.066, 7.719, 22.613], [-10.552, 2.131, 22.586], [-2.603, 4.483, 22.608], [-11.148, 7.263, 22.596], [-6.864, 1.634, 22.597], [-6.218, 6.252, 24.786], [-1.99, 0.546, 24.724], [-10.475, 3.397, 24.802], [-7.75, 8.121, 24.672], [-3.536, 2.391, 24.584], [-11.972, 5.247, 24.642], [-5.727, 0.922, 24.703], [-1.512, 3.724, 24.776], [-9.962, 6.571, 24.653], [-4.028, 7.815, 24.711], [-12.493, 2.139, 24.714], [-8.256, 4.973, 24.773], [-4.234, 5.02, 24.753], [0.009, 7.868, 24.72], [-8.488, 2.213, 24.775], [-1.821, 6.026, 24.68], [-10.319, 0.412, 24.557], [-6.079, 3.239, 24.597]]}}], "notes_on_the_results": {"notes": ["in cell 2 the two interfaces together are rich in the semiconductor's anions, as the search could choose among a face's endings and add atoms; a real contact with fewer to draw on could have another barrier", "the chemical potentials given are in the middle of the range that the two crystals allow; the search could add or remove atoms at those, as if from a reservoir, and the interface energy includes what that gained; had the two crystals been their only source, with pure elements left over, the same cells would give about 1.5 J/m², or less if those elements reacted in turn", "at electron barriers under 0.10 eV the Fermi level is inside r²SCAN's own conduction band, whose electrons may hold the barrier up", "in 1 of its 2 cells the two crystals have mixed, so the interface isn't abrupt: the barrier there is that of the mixed layer found, and not of the contact's own crystal and face, and the interface energy includes the heat of that reaction, as far as this thin cell and short search let it go"]}, "run_times": ["structure search with the learned potential PET-MAD, 3 runs (151 to 245 atoms): 825 to 1,314 s each on 16 vCPUs (AMD EPYC, Intel Xeon).", "r²SCAN relaxation in our DFT code (151 atoms): 694 s on 16 vCPUs (Intel Xeon).", "r²SCAN single point in our DFT code (151 atoms): 957 s on 16 vCPUs (AMD EPYC).", "r²SCAN relaxation in our DFT code (245 atoms): 664 s on 60 vCPUs (AMD EPYC).", "r²SCAN single point in our DFT code (245 atoms): 224 s on 60 vCPUs (Intel Xeon)."]}